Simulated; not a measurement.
{"formula": "Fe5Co6Zn", "space_group": "Immm", "property": "magnetic ground state among collinear orders", "method": {"name": "r²SCAN", "program": "dft", "known_error": "On metals of V to Ni other than oxides and halides in our tests, it told rightly whether a magnet has a net moment or is an antiferromagnet in 82 of 96, made strong magnets' net moments 14% too large on average, and gave moments to 13 of 22 that have no magnetic order. Its competing phases and elements may have used any of our builds. Put on one zero, their energies agreed within 0.13 meV per atom in nine of ten, but about one magnetic run in fifty ended in another state."}, "notes": ["The moments are spins alone, and a site's is that within a sphere whose radius is about 0.4 of its atom's shortest bond.", "A label such as Fe1 counts that element's sites, in the structure's order.", "The polarisation is averaged over about 0.1 eV.", "Moments that are too large can reverse the polarisation's sign, as they do in iron.", "r²SCAN puts the magnetic metals Cr, Fe and Co too low in energy beside many of their compounds, so one that has been made can seem unstable, most of all where that element is among its competing phases.", "In our tests r²SCAN made most magnetic metals' net moments too large, a few by over half. A weak moment can be several times too large, and even a large one may not be real."], "caution": "Some of these results are doubtful; see the notes after them.", "structure": {"cell": {"a": 4.003, "b": 5.676, "c": 12.017}, "sites": [["Fe", "2a", 0, 0, 0], ["Fe", "4i", 0, 0, 0.3362], ["Fe", "4j", 0.5, 0, 0.167], ["Co", "4h", 0, 0.2589, 0.5], ["Co", "8l", 0, 0.2453, 0.1701], ["Zn", "2d", 0.5, 0, 0.5]], "relaxed_in": "r²SCAN", "starting_structure": "a calculated one from the Alexandria database"}, "values": {"magnetic_order": "ferromagnetic", "kind_of_order_is_decided_in_this_method": true, "net_moment_μB_per_formula_unit": 24.0, "magnetisation_T": 2.05, "site_moments_μB": {"Fe1": 2.99, "Fe2": 3.0, "Fe3": 3.01, "Co1": 1.71, "Co2": 1.8, "Zn": -0.09}, "spin_polarisation_at_fermi_level_percent": 85, "list_of_orders": [{"order": "parallel spins", "energy_meV_per_magnetic_atom": 0}, {"order": "parallel spins on Fe2, Fe3, Co1 and Co2 with Fe1 opposed", "energy_meV_per_magnetic_atom": 163}, {"order": "spins opposed in none of the Co1–Fe1 pairs at 2.42 Å, all of the Co2–Fe2 pairs at 2.43 Å and 1/3 of the Co2–Fe3 pairs at 2.44 Å", "energy_meV_per_magnetic_atom": 211}, {"order": "spins opposed in all of the Co1–Fe1 pairs at 2.42 Å, all of the Co2–Fe2 pairs at 2.43 Å and 1/3 of the Co2–Fe3 pairs at 2.44 Å", "energy_meV_per_magnetic_atom": 364}]}, "ground_state": {"method": "r²SCAN", "program": "dft", "energy_above_hull_meV_per_atom": 7}, "notes_on_the_results": {"notes": ["By their coarse meshes of k-points, the list's energies can be several meV off.", "This is the lowest state found from 35 collinear starts. The list's distances and energies, per Fe or Co atom, are from rougher runs with fewer k-points, on the structure relaxed from parallel spins. With the two compared states relaxed and with the full k-points, the best other state lies 200 meV per Fe or Co atom higher. The list leaves out further states, from +243 up.", "The minority spin has a gap of 0.10 eV, with the Fermi level within 0.05 eV of its upper edge."]}}